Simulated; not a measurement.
{"formula": "Sn3GeTe4", "space_group": "P4/mmm", "property": "surface energy and work function", "of": {"face": "(0 0 1)", "termination": "half a plane of SnTe, with SnTe at 3.19 Å and GeTe at 6.23 Å beneath it as cut"}, "method": {"name": "r²SCAN+rVV10 on a slab", "program": "dft", "known_error": "In our r²SCAN tests, work functions were 0.2 eV too low on average and up to 0.7 (37 faces of 16 crystals), and five elements' mean surface energies within 21% of measurement; compounds' are untested."}, "notes": ["The surface stress is rough: in our test on one face of a metal, it went from 0.8 to 1.9 N/m with the mesh and the thickness.", "The cut leaves half of one plane on each side, and a face that ends in a whole plane can have very different values.", "The cut breaks 20.5 Sn–Te (3.12 to 3.22 Å) bonds per nm², for the two new faces together.", "The slab is bare and stoichiometric. A learned potential (PET-OMat) chose its cut and starting positions, from which r²SCAN+rVV10 relaxed it, with its middle held. A reconstruction may have been missed, and no other thickness was tried.", "The values leave out spin–orbit coupling."], "caution": "Some of these results are doubtful; see the notes after them.", "structure": {"cell": {"a": 4.416, "c": 12.463}, "sites": [["Sn", "1a", 0, 0, 0], ["Sn", "2h", 0.5, 0.5, 0.2531], ["Ge", "1b", 0, 0, 0.5], ["Te", "1c", 0.5, 0.5, 0], ["Te", "1d", 0.5, 0.5, 0.5], ["Te", "2g", 0, 0, 0.2581]], "relaxed_in": "r²SCAN+rVV10", "starting_structure": "a calculated one from the Alexandria database", "slab": {"atoms": 16, "thickness_A": 12.5, "surface_cell": {"a": 4.42, "b": 8.83, "gamma": 90.0}}}, "values": {"surface_energy_J_per_m2": 0.41, "work_function_eV": null, "tensile_surface_stress_averaged_over_directions_N_per_m": 0.6, "outer_atoms_move_out_from_slab_middle_A": {"Sn": -0.22, "Te": -0.02}}, "ground_state": {"method": "r²SCAN+rVV10", "program": "dft", "energy_above_hull_meV_per_atom": 31, "magnetic_order": "none"}, "notes_on_the_results": {"notes": ["The crystal has next to no gap, but the slab has one of 0.32 eV, and its Fermi level is taken at the middle of that. So its levels are unreliable, and aren't given as values.", "Relaxed in a learned potential, the crystal itself gains a little by distorting, which may have lowered this surface energy by up to 0.02 J/m².", "Another cut of this face gives 0.34 J/m², as the mean of its two sides.", "Another cut of this face gives 0.36 J/m², as the mean of its two sides.", "The remaining notes are on the crystal's structure and ground state.", "The ground state's bands, in r²SCAN+rVV10, touch or overlap only slightly, and that functional can close a real gap."]}, "run_times": {"this_property": ["The learned potential PET-OMat, first guess at the structure, which DFT may not use (8 atoms): 10 s on 4 vCPUs (AMD EPYC).", "The learned potential PET-OMat, screening and relaxations of candidate slabs, 3 runs (at most 112 atoms): from 34 s (1 face) to 3.0 min (14 faces) on 16 vCPUs, summing to 4.2 min.", "r²SCAN+rVV10 relaxation in a fixed cell, 6 runs (cell with vacuum): from 11 s (8 atoms, 81 k-points, 4 steps) to 67 s (24 atoms, 27 k-points, 8 steps) on 16 vCPUs, summing to 3.6 min.", "r²SCAN+rVV10 single point, 2 runs (8 atoms, 169 k-points, cell with vacuum): 24 s each on 4 vCPUs (AMD EPYC).", "r²SCAN+rVV10 single point, 8 runs: from 10 s (8 atoms, 1,014 k-points) to 48 s (24 atoms, 65 k-points, cell with vacuum) on 16 vCPUs (AMD EPYC), summing to 4.0 min.", "r²SCAN+rVV10 single point with band energies, 6 runs (cell with vacuum): from 10 s (8 atoms, 169 k-points, bands at 23 k-points) to 81 s (24 atoms, 65 k-points, bands at 21 k-points) on 16 vCPUs (AMD EPYC), summing to 4.1 min.", "Together these used 4.3 vCPU-hours.", "These runs were for 6 cuts of its faces together."]}}